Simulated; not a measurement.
{"material": "amorphous Sc₂O₃ on SiGe₃", "family": "amorphous insulators on silicon, germanium and other cubic channels", "design": {"channel": "SiGe3", "host": "Sc", "guest": null, "share": 0.5, "nitrogen": 0}, "what": "one periodic stack of amorphous Sc₂O₃ and SiGe₃(001), with two interfaces", "formula": "Sc50Ge64O91Si24", "method": "A stack is periodic, with two abrupt interfaces on SiGe₃(001), and has no native oxide, interlayer, hydrogen or fixed charge. The insulator has just enough extra anions to take the electrons of the faces' cut bonds. The channel is an unstrained, ordered cell of eight atoms, and not a random alloy. The insulator was melted and quenched between the faces by the learned potential PET-MAD, with every mass set to 25 u, under restraints that keep the channel whole, its back bonds free of anions, the anions apart and the film unpolarised. Then r²SCAN relaxed it for up to about eight steps at one k-point, with the channel's inner planes held, and lined up the two sides by the potentials at their atoms. The insulator's edges are medians over 6 cells of the glass alone, which PET-MAD quenched and r²SCAN relaxed. They are from PBE0 with 1/ε∞ of exact exchange, in one snapshot of PET-MAD's zero-point and 300 K vibrations. The channel's edges are HSE06's at r²SCAN's lattice, with the valence edge raised as spin–orbit coupling raises r²SCAN's. The code is our DFT code, but for the channel's lattice and spin–orbit shift and the glass's ε∞, which are VASP's.", "check_against_measurements": {"summary": "This method failed its check, against internal photoemission from one group on 12 channels and photoemission from seven groups on silicon. Between channels, a change in the insulator's conduction edge over the channel's valence edge was 0.68 eV off (root mean square), where 0.5 was allowed and predicting no change gives 0.70. A change of insulator was 0.69 eV off for electrons, against 0.64, and 0.87 for holes, against 0.92. Without silica, both were about twice as far off as predicting no change. Against internal photoemission, the conduction edges of insulators other than silica lay 0.5 eV too low on silicon, on average, and 0.5 eV too high on germanium. Barriers for holes were 0.7 eV too high on average, and Al₂O₃'s and HfO₂'s on silicon 0.9 to 2.3 eV too high. Nine of the alloy channels weren't compared, SiGe among them. The channel's gap, which the barrier for electrons subtracts, is unchecked, as are the density, the permittivity and the bonds.", "properties": {}}, "caveats": ["The potential feels no long-range field, and it sets where the ions near the interface end up, and so the interface's dipole. Melting eight pairs again in r²SCAN moved their mean barriers by up to 0.7 eV, and the standard errors leave that out.", "A stack has a gap if r²SCAN gives it over 0.3 eV at its one k-point. The others are averaged in, and the mean is unsound if they are the majority.", "By our own rule, a cell is partly crystallised if its cations' strongest Bragg peak is over half a perfect crystal's. Glassy ones have 0.15 to 0.4 of it, and some lie between.", "The hybrid's gaps of these glasses can miss those of real films by about 2 eV either way. Silica's is 9.9 eV against a measured 8.9 (Afanas'ev and Stesmans, 2000)."], "this_stack": {"electron_barrier_ev": 2.612, "hole_barrier_ev": 2.347, "r2scan_gap_at_one_k_point_ev": 0.432}, "mean_of_all_stacks": {"electron_barrier_ev": 2.177, "hole_barrier_ev": 2.783, "percent_with_a_gap": 90.0}, "partly_crystallised": false, "strongest_bragg_peak_of_the_cations": 0.279, "mean_atom_of_the_channel_faces": {"bonds_to_insulator_anions": 1.938, "bonds_to_insulator_cations": 0.0, "bonds_along_the_face": 0.0, "share_with_under_four_bonds": 0.062}, "largest_force_left_ev_angstrom": 0.085, "quench_ps": 13.8, "structure_from_learned_potential": {"lattice_angstrom": [[11.229, 0.0, 0.0], [0.0, 11.229, 0.0], [0.0, 0.0, 31.69]], "sites_fractional": [["Ge", 0.0412, 0.9973, 0.45], ["Ge", 0.2205, 0.237, 0.4434], ["Ge", 0.9804, 0.4748, 0.4449], ["Ge", 0.2766, 0.7654, 0.4433], ["Ge", 0.4812, 0.9783, 0.4394], ["Ge", 0.7644, 0.2688, 0.4489], ["Ge", 0.5314, 0.5169, 0.4439], ["Ge", 0.7483, 0.726, 0.4444], ["Ge", 0.3692, 0.1274, 0.3995], ["Ge", 0.3856, 0.6237, 0.3988], ["Ge", 0.8787, 0.1134, 0.4077], ["Ge", 0.8783, 0.6163, 0.3975], ["Si", 0.1193, 0.3732, 0.3974], ["Si", 0.141, 0.8777, 0.3976], ["Si", 0.638, 0.3775, 0.399], ["Si", 0.6317, 0.8698, 0.4002], ["Si", 0.2526, 0.0027, 0.3536], ["Si", 0.2501, 0.4995, 0.3567], ["Si", 0.7526, 0.9991, 0.3583], ["Si", 0.7506, 0.4994, 0.3537], ["Ge", 0.994, 0.2443, 0.3566], ["Ge", 0.0055, 0.7525, 0.3564], ["Ge", 0.5036, 0.2539, 0.357], ["Ge", 0.505, 0.7525, 0.3545], ["Ge", 0.1264, 0.1236, 0.31], ["Ge", 0.3736, 0.3764, 0.31], ["Ge", 0.1264, 0.6236, 0.31], ["Ge", 0.3736, 0.8764, 0.31], ["Ge", 0.6264, 0.1236, 0.31], ["Ge", 0.8736, 0.3764, 0.31], ["Ge", 0.6264, 0.6236, 0.31], ["Ge", 0.8736, 0.8764, 0.31], ["Ge", 0.0014, 0.9986, 0.2648], ["Ge", 0.2486, 0.2514, 0.2648], ["Ge", 0.0014, 0.4986, 0.2648], ["Ge", 0.2486, 0.7514, 0.2648], ["Ge", 0.5014, 0.9986, 0.2648], ["Ge", 0.7486, 0.2514, 0.2648], ["Ge", 0.5014, 0.4986, 0.2648], ["Ge", 0.7486, 0.7514, 0.2648], ["Ge", 0.3736, 0.1236, 0.2205], ["Ge", 0.3736, 0.6236, 0.2205], ["Ge", 0.8736, 0.1236, 0.2205], ["Ge", 0.8736, 0.6236, 0.2205], ["Si", 0.1264, 0.3764, 0.2205], ["Si", 0.1264, 0.8764, 0.2205], ["Si", 0.6264, 0.3764, 0.2205], ["Si", 0.6264, 0.8764, 0.2205], ["Si", 0.2486, 0.9986, 0.1772], ["Si", 0.2486, 0.4986, 0.1772], ["Si", 0.7486, 0.9986, 0.1772], ["Si", 0.7486, 0.4986, 0.1772], ["Ge", 0.0014, 0.2514, 0.1772], ["Ge", 0.0014, 0.7514, 0.1772], ["Ge", 0.5014, 0.2514, 0.1772], ["Ge", 0.5014, 0.7514, 0.1772], ["Ge", 0.1264, 0.1236, 0.1329], ["Ge", 0.3736, 0.3764, 0.1329], ["Ge", 0.1264, 0.6236, 0.1329], ["Ge", 0.3736, 0.8764, 0.1329], ["Ge", 0.6264, 0.1236, 0.1329], ["Ge", 0.8736, 0.3764, 0.1329], ["Ge", 0.6264, 0.6236, 0.1329], ["Ge", 0.8736, 0.8764, 0.1329], ["Ge", 0.0026, 0.9951, 0.0847], ["Ge", 0.2515, 0.2479, 0.0872], ["Ge", 0.0004, 0.4977, 0.0898], ["Ge", 0.2492, 0.7488, 0.0866], ["Ge", 0.5021, 0.0016, 0.0876], ["Ge", 0.7538, 0.2452, 0.0857], ["Ge", 0.5062, 0.4964, 0.0855], ["Ge", 0.7483, 0.7518, 0.0856], ["Ge", 0.373, 0.1205, 0.0411], ["Ge", 0.3715, 0.6173, 0.042], ["Ge", 0.8718, 0.1114, 0.0378], ["Ge", 0.8649, 0.6057, 0.045], ["Si", 0.132, 0.3825, 0.0472], ["Si", 0.1235, 0.8668, 0.04], ["Si", 0.6331, 0.3718, 0.0409], ["Si", 0.6349, 0.8922, 0.0424], ["Si", 0.2796, 0.9599, 0.9996], ["Si", 0.2141, 0.5247, 0.9995], ["Si", 0.711, 0.0378, 0.9886], ["Si", 0.7894, 0.4554, 0.9953], ["Ge", 0.0093, 0.2552, 0.0047], ["Ge", 0.9913, 0.7223, 0.0002], ["Ge", 0.4984, 0.2547, 0.9952], ["Ge", 0.5014, 0.7629, 0.0063], ["Sc", 0.7317, 0.6866, 0.9301], ["O", 0.5939, 0.7231, 0.965], ["O", 0.5684, 0.7093, 0.8087], ["O", 0.2342, 0.2231, 0.6139], ["Sc", 0.1423, 0.1221, 0.6635], ["Sc", 0.7411, 0.9336, 0.6519], ["O", 0.6296, 0.0809, 0.6833], ["O", 0.9292, 0.6794, 0.7227], ["Sc", 0.443, 0.7607, 0.7613], ["O", 0.4765, 0.1517, 0.7916], ["Sc", 0.6688, 0.5492, 0.7942], ["O", 0.738, 0.9028, 0.8042], ["Sc", 0.6762, 0.1469, 0.8882], ["O", 0.2373, 0.7006, 0.8925], ["O", 0.3468, 0.8846, 0.7955], ["O", 0.3443, 0.4666, 0.8732], ["O", 0.2044, 0.2635, 0.7034], ["O", 0.7566, 0.1545, 0.7513], ["O", 0.8799, 0.8106, 0.6389], ["O", 0.9896, 0.2017, 0.6443], ["Sc", 0.0201, 0.7242, 0.5121], ["Sc", 0.6865, 0.4179, 0.891], ["Sc", 0.3513, 0.5022, 0.7714], ["Sc", 0.3754, 0.0368, 0.8302], ["O", 0.1942, 0.9906, 0.6245], ["O", 0.4511, 0.4676, 0.4869], ["O", 0.0753, 0.2198, 0.9549], ["O", 0.3876, 0.8661, 0.4674], ["O", 0.0893, 0.7248, 0.5711], ["O", 0.3534, 0.1649, 0.5403], ["O", 0.2588, 0.464, 0.957], ["O", 0.6139, 0.1388, 0.9992], ["O", 0.4195, 0.6058, 0.7282], ["O", 0.5041, 0.4692, 0.8113], ["O", 0.4425, 0.1523, 0.6397], ["Sc", 0.6146, 0.1578, 0.6209], ["O", 0.3784, 0.8564, 0.9825], ["O", 0.0571, 0.176, 0.8732], ["Sc", 0.2339, 0.9379, 0.7419], ["O", 0.3256, 0.6494, 0.8086], ["Sc", 0.9076, 0.1781, 0.5898], ["O", 0.0104, 0.473, 0.7918], ["O", 0.773, 0.7976, 0.8808], ["O", 0.0628, 0.9962, 0.7089], ["O", 0.6243, 0.5857, 0.8838], ["O", 0.5987, 0.2936, 0.5775], ["Sc", 0.6337, 0.2554, 0.7121], ["O", 0.2811, 0.3402, 0.7871], ["O", 0.5858, 0.7787, 0.5453], ["O", 0.5807, 0.8658, 0.6472], ["O", 0.9632, 0.4121, 0.7096], ["Sc", 0.3202, 0.8411, 0.9136], ["O", 0.3611, 0.8837, 0.574], ["O", 0.3275, 0.1783, 0.8712], ["O", 0.6452, 0.6149, 0.4692], ["O", 0.7244, 0.0261, 0.9389], ["O", 0.3316, 0.0568, 0.7089], ["Sc", 0.6946, 0.4233, 0.6069], ["O", 0.9706, 0.9759, 0.8005], ["O", 0.207, 0.6827, 0.4839], ["O", 0.3441, 0.8214, 0.7099], ["O", 0.0296, 0.8947, 0.4914], ["Sc", 0.9537, 0.385, 0.6484], ["O", 0.9891, 0.2168, 0.7735], ["O", 0.0243, 0.5376, 0.4941], ["O", 0.542, 0.0567, 0.5697], ["Sc", 0.0751, 0.1133, 0.8146], ["O", 0.1131, 0.7289, 0.6583], ["Sc", 0.3436, 0.3048, 0.6604], ["Sc", 0.7221, 0.7975, 0.7512], ["Sc", 0.937, 0.5435, 0.8398], ["O", 0.1844, 0.4401, 0.5524], ["Sc", 0.8214, 0.2922, 0.7903], ["O", 0.116, 0.6247, 0.9846], ["O", 0.6787, 0.3142, 0.657], ["O", 0.5641, 0.2911, 0.8823], ["Sc", 0.886, 0.8196, 0.8315], ["Sc", 0.8183, 0.5332, 0.7117], ["O", 0.823, 0.6672, 0.8056], ["Sc", 0.4161, 0.3239, 0.8445], ["Sc", 0.0563, 0.6382, 0.7639], ["O", 0.6815, 0.2402, 0.4932], ["O", 0.6169, 0.5739, 0.5845], ["O", 0.5679, 0.8913, 0.7435], ["O", 0.1415, 0.7921, 0.7646], ["Sc", 0.2042, 0.2608, 0.5475], ["O", 0.3001, 0.4754, 0.6515], ["O", 0.8257, 0.7453, 0.4927], ["Sc", 0.7079, 0.6521, 0.5354], ["Sc", 0.201, 0.5272, 0.9017], ["Sc", 0.4876, 0.9621, 0.6894], ["O", 0.8563, 0.3499, 0.5905], ["O", 0.5366, 0.0391, 0.4862], ["Sc", 0.9888, 0.4347, 0.5508], ["Sc", 0.6427, 0.0627, 0.7942], ["Sc", 0.1983, 0.1155, 0.906], ["O", 0.9026, 0.3669, 0.9841], ["O", 0.8278, 0.5257, 0.6492], ["Sc", 0.4569, 0.6123, 0.8558], ["O", 0.7855, 0.4353, 0.8363], ["O", 0.8937, 0.7376, 0.9581], ["Sc", 0.2099, 0.8226, 0.6072], ["Sc", 0.5367, 0.1958, 0.5284], ["O", 0.7963, 0.2746, 0.9081], ["O", 0.0466, 0.4974, 0.6122], ["Sc", 0.6165, 0.8359, 0.8523], ["O", 0.8737, 0.6037, 0.5591], ["O", 0.458, 0.2991, 0.7132], ["O", 0.3297, 0.6993, 0.6291], ["O", 0.8767, 0.3723, 0.4685], ["Sc", 0.3496, 0.0735, 0.5954], ["O", 0.2455, 0.332, 0.4863], ["O", 0.4621, 0.7893, 0.8832], ["O", 0.2396, 0.9504, 0.8702], ["O", 0.8262, 0.9122, 0.7143], ["O", 0.2309, 0.0837, 0.7878], ["Sc", 0.2283, 0.5494, 0.602], ["Sc", 0.9498, 0.6577, 0.6139], ["O", 0.0268, 0.2516, 0.5482], ["Sc", 0.2134, 0.781, 0.8264], ["O", 0.6839, 0.6312, 0.7365], ["Sc", 0.969, 0.299, 0.9098], ["Sc", 0.9109, 0.0475, 0.7449], ["O", 0.7467, 0.5056, 0.95], ["Sc", 0.4766, 0.6941, 0.5896], ["O", 0.1872, 0.537, 0.7369], ["O", 0.7265, 0.3994, 0.7516], ["O", 0.0392, 0.7032, 0.8327], ["Sc", 0.4894, 0.9197, 0.5331], ["Sc", 0.2884, 0.5185, 0.5066], ["Sc", 0.9871, 0.8239, 0.6894], ["Sc", 0.2866, 0.6488, 0.6891], ["O", 0.7779, 0.0682, 0.6105], ["O", 0.1355, 0.1183, 0.4678], ["O", 0.0301, 0.46, 0.8896], ["O", 0.5627, 0.0106, 0.8523], ["O", 0.2359, 0.9976, 0.9529], ["O", 0.3573, 0.5957, 0.5575], ["Sc", 0.1037, 0.3692, 0.7464], ["O", 0.7445, 0.1685, 0.8311], ["Sc", 0.3424, 0.2007, 0.7491]]}, "structure_after_r2scan": {"lattice_angstrom": [[11.229, 0.0, 0.0], [0.0, 11.229, 0.0], [0.0, 0.0, 31.69]], "sites_fractional": [["Ge", 0.0382, 0.001, 0.4478], ["Ge", 0.2152, 0.2425, 0.4427], ["Ge", 0.9752, 0.4817, 0.4426], ["Ge", 0.2756, 0.7676, 0.4423], ["Ge", 0.4759, 0.9854, 0.4386], ["Ge", 0.7622, 0.2714, 0.4466], ["Ge", 0.5307, 0.5164, 0.4436], ["Ge", 0.739, 0.7319, 0.4418], ["Ge", 0.3647, 0.1315, 0.399], ["Ge", 0.3838, 0.6238, 0.3989], ["Ge", 0.8754, 0.1145, 0.4072], ["Ge", 0.8725, 0.622, 0.3963], ["Si", 0.1166, 0.3774, 0.3968], ["Si", 0.1396, 0.8797, 0.3973], ["Si", 0.6363, 0.3795, 0.398], ["Si", 0.6259, 0.8762, 0.3997], ["Si", 0.2521, 0.0031, 0.353], ["Si", 0.2498, 0.4996, 0.3559], ["Si", 0.7518, 0.0, 0.3572], ["Si", 0.7499, 0.4999, 0.3526], ["Ge", 0.9932, 0.2448, 0.3562], ["Ge", 0.0054, 0.754, 0.3556], ["Ge", 0.5027, 0.2541, 0.3561], ["Ge", 0.5042, 0.7523, 0.3542], ["Ge", 0.1264, 0.1236, 0.31], ["Ge", 0.3736, 0.3764, 0.31], ["Ge", 0.1264, 0.6236, 0.31], ["Ge", 0.3736, 0.8764, 0.31], ["Ge", 0.6264, 0.1236, 0.31], ["Ge", 0.8736, 0.3764, 0.31], ["Ge", 0.6264, 0.6236, 0.31], ["Ge", 0.8736, 0.8764, 0.31], ["Ge", 0.0014, 0.9986, 0.2648], ["Ge", 0.2486, 0.2514, 0.2648], ["Ge", 0.0014, 0.4986, 0.2648], ["Ge", 0.2486, 0.7514, 0.2648], ["Ge", 0.5014, 0.9986, 0.2648], ["Ge", 0.7486, 0.2514, 0.2648], ["Ge", 0.5014, 0.4986, 0.2648], ["Ge", 0.7486, 0.7514, 0.2648], ["Ge", 0.3736, 0.1236, 0.2205], ["Ge", 0.3736, 0.6236, 0.2205], ["Ge", 0.8736, 0.1236, 0.2205], ["Ge", 0.8736, 0.6236, 0.2205], ["Si", 0.1264, 0.3764, 0.2205], ["Si", 0.1264, 0.8764, 0.2205], ["Si", 0.6264, 0.3764, 0.2205], ["Si", 0.6264, 0.8764, 0.2205], ["Si", 0.2486, 0.9986, 0.1772], ["Si", 0.2486, 0.4986, 0.1772], ["Si", 0.7486, 0.9986, 0.1772], ["Si", 0.7486, 0.4986, 0.1772], ["Ge", 0.0014, 0.2514, 0.1772], ["Ge", 0.0014, 0.7514, 0.1772], ["Ge", 0.5014, 0.2514, 0.1772], ["Ge", 0.5014, 0.7514, 0.1772], ["Ge", 0.1264, 0.1236, 0.1329], ["Ge", 0.3736, 0.3764, 0.1329], ["Ge", 0.1264, 0.6236, 0.1329], ["Ge", 0.3736, 0.8764, 0.1329], ["Ge", 0.6264, 0.1236, 0.1329], ["Ge", 0.8736, 0.3764, 0.1329], ["Ge", 0.6264, 0.6236, 0.1329], ["Ge", 0.8736, 0.8764, 0.1329], ["Ge", 0.999, 0.9973, 0.0841], ["Ge", 0.247, 0.2518, 0.0881], ["Ge", 0.999, 0.4981, 0.0894], ["Ge", 0.2482, 0.7487, 0.0862], ["Ge", 0.5036, 0.0005, 0.0877], ["Ge", 0.7546, 0.2449, 0.0859], ["Ge", 0.5016, 0.5012, 0.0861], ["Ge", 0.7462, 0.7538, 0.0854], ["Ge", 0.3558, 0.1106, 0.0431], ["Ge", 0.3695, 0.619, 0.04], ["Ge", 0.8694, 0.116, 0.0353], ["Ge", 0.8647, 0.6092, 0.0439], ["Si", 0.1297, 0.3839, 0.0457], ["Si", 0.1185, 0.8652, 0.0396], ["Si", 0.6406, 0.3859, 0.0425], ["Si", 0.6323, 0.8933, 0.0399], ["Si", 0.27, 0.9545, 0.9978], ["Si", 0.2137, 0.5235, 0.998], ["Si", 0.7115, 0.0379, 0.9863], ["Si", 0.7906, 0.4624, 0.9932], ["Ge", 0.0065, 0.2608, 0.0029], ["Ge", 0.9911, 0.7207, 0.9973], ["Ge", 0.5161, 0.2319, 0.0183], ["Ge", 0.4974, 0.7654, 0.0046], ["Sc", 0.7257, 0.691, 0.9281], ["O", 0.5856, 0.7291, 0.9617], ["O", 0.557, 0.7113, 0.808], ["O", 0.2181, 0.2416, 0.6126], ["Sc", 0.1216, 0.141, 0.6602], ["Sc", 0.7288, 0.9463, 0.648], ["O", 0.6151, 0.0827, 0.6779], ["O", 0.9134, 0.6945, 0.7222], ["Sc", 0.4346, 0.764, 0.7609], ["O", 0.4631, 0.1658, 0.7942], ["Sc", 0.6586, 0.5544, 0.7929], ["O", 0.7261, 0.9081, 0.8032], ["Sc", 0.6692, 0.1505, 0.8882], ["O", 0.2274, 0.7018, 0.8909], ["O", 0.3383, 0.8909, 0.7941], ["O", 0.3342, 0.4703, 0.8712], ["O", 0.193, 0.2678, 0.7021], ["O", 0.7384, 0.1616, 0.7501], ["O", 0.8742, 0.8302, 0.6369], ["O", 0.9727, 0.2202, 0.6394], ["Sc", 0.0049, 0.7326, 0.5134], ["Sc", 0.6782, 0.4219, 0.8896], ["Sc", 0.341, 0.5056, 0.7697], ["Sc", 0.3635, 0.042, 0.8298], ["O", 0.1913, 0.009, 0.6259], ["O", 0.4578, 0.4582, 0.4871], ["O", 0.069, 0.2234, 0.9529], ["O", 0.3841, 0.8718, 0.4655], ["O", 0.0923, 0.7371, 0.5706], ["O", 0.3458, 0.1861, 0.54], ["O", 0.2576, 0.4623, 0.9555], ["O", 0.6052, 0.1393, 0.9871], ["O", 0.4094, 0.6115, 0.727], ["O", 0.4937, 0.4721, 0.8099], ["O", 0.4332, 0.1919, 0.6363], ["Sc", 0.6053, 0.1769, 0.6191], ["O", 0.3705, 0.8555, 0.981], ["O", 0.0441, 0.178, 0.8717], ["Sc", 0.2282, 0.9474, 0.7399], ["O", 0.3164, 0.6544, 0.807], ["Sc", 0.8887, 0.2012, 0.5851], ["O", 0.9974, 0.483, 0.7891], ["O", 0.7635, 0.8029, 0.8797], ["O", 0.051, 0.0111, 0.7074], ["O", 0.617, 0.5905, 0.8825], ["O", 0.6001, 0.312, 0.5745], ["Sc", 0.6201, 0.2668, 0.7109], ["O", 0.2614, 0.3475, 0.7845], ["O", 0.5803, 0.8002, 0.5451], ["O", 0.5701, 0.86, 0.6417], ["O", 0.9566, 0.4249, 0.7069], ["Sc", 0.3101, 0.8421, 0.912], ["O", 0.3541, 0.9047, 0.5746], ["O", 0.313, 0.1826, 0.8706], ["O", 0.637, 0.6236, 0.4678], ["O", 0.7322, 0.0236, 0.9371], ["O", 0.3427, 0.0615, 0.711], ["Sc", 0.6867, 0.4425, 0.6068], ["O", 0.9585, 0.9833, 0.7986], ["O", 0.2111, 0.6829, 0.4829], ["O", 0.3381, 0.8283, 0.7085], ["O", 0.0247, 0.8995, 0.4894], ["Sc", 0.9483, 0.4036, 0.6453], ["O", 0.9742, 0.2246, 0.7722], ["O", 0.0078, 0.5519, 0.4916], ["O", 0.5308, 0.0779, 0.5693], ["Sc", 0.064, 0.1204, 0.8125], ["O", 0.1018, 0.7437, 0.6574], ["Sc", 0.3285, 0.3233, 0.6604], ["Sc", 0.721, 0.8007, 0.7496], ["Sc", 0.9277, 0.5511, 0.8381], ["O", 0.1812, 0.4595, 0.5495], ["Sc", 0.8073, 0.2979, 0.7894], ["O", 0.1151, 0.6226, 0.9823], ["O", 0.6698, 0.3287, 0.6565], ["O", 0.5559, 0.2943, 0.8819], ["Sc", 0.8755, 0.8277, 0.8303], ["Sc", 0.8098, 0.5413, 0.7102], ["O", 0.8108, 0.6749, 0.8045], ["Sc", 0.4094, 0.3247, 0.8439], ["Sc", 0.0455, 0.6482, 0.7617], ["O", 0.6805, 0.244, 0.4913], ["O", 0.6183, 0.5985, 0.5849], ["O", 0.5623, 0.8899, 0.7414], ["O", 0.1341, 0.8008, 0.7618], ["Sc", 0.1958, 0.28, 0.5466], ["O", 0.2875, 0.4943, 0.65], ["O", 0.8146, 0.7614, 0.4891], ["Sc", 0.7012, 0.6749, 0.5348], ["Sc", 0.1926, 0.5288, 0.901], ["Sc", 0.4806, 0.9547, 0.6892], ["O", 0.8473, 0.3753, 0.5871], ["O", 0.5225, 0.0547, 0.4851], ["Sc", 0.985, 0.4534, 0.549], ["Sc", 0.6304, 0.0689, 0.7943], ["Sc", 0.1844, 0.1162, 0.9046], ["O", 0.9004, 0.3724, 0.9816], ["O", 0.8222, 0.5419, 0.6475], ["Sc", 0.4459, 0.6151, 0.8547], ["O", 0.7759, 0.4406, 0.8346], ["O", 0.8939, 0.735, 0.955], ["Sc", 0.2058, 0.8416, 0.6074], ["Sc", 0.5296, 0.2168, 0.5264], ["O", 0.7877, 0.2796, 0.9072], ["O", 0.0414, 0.5148, 0.6091], ["Sc", 0.6062, 0.8388, 0.851], ["O", 0.8755, 0.639, 0.5563], ["O", 0.4447, 0.3146, 0.7143], ["O", 0.3231, 0.7179, 0.6286], ["O", 0.8752, 0.3744, 0.4645], ["Sc", 0.3413, 0.0974, 0.5954], ["O", 0.238, 0.3423, 0.4842], ["O", 0.45, 0.792, 0.8811], ["O", 0.2287, 0.9531, 0.869], ["O", 0.8143, 0.9245, 0.7121], ["O", 0.2203, 0.0893, 0.7861], ["Sc", 0.2253, 0.5726, 0.5986], ["Sc", 0.9495, 0.6783, 0.6134], ["O", 0.0171, 0.2723, 0.5463], ["Sc", 0.2046, 0.7861, 0.8243], ["O", 0.6737, 0.6365, 0.7354], ["Sc", 0.9609, 0.3034, 0.908], ["Sc", 0.898, 0.0578, 0.7436], ["O", 0.7408, 0.5099, 0.9487], ["Sc", 0.4823, 0.7246, 0.5944], ["O", 0.177, 0.5453, 0.7353], ["O", 0.7163, 0.4056, 0.7498], ["O", 0.0291, 0.7103, 0.8296], ["Sc", 0.4804, 0.9393, 0.5333], ["Sc", 0.2998, 0.5307, 0.5075], ["Sc", 0.9762, 0.8402, 0.6889], ["Sc", 0.276, 0.6568, 0.688], ["O", 0.767, 0.0836, 0.6074], ["O", 0.1285, 0.1241, 0.4659], ["O", 0.0223, 0.4633, 0.887], ["O", 0.551, 0.0148, 0.8517], ["O", 0.2278, 0.0, 0.9522], ["O", 0.3632, 0.6108, 0.5578], ["Sc", 0.0938, 0.3782, 0.7458], ["O", 0.7334, 0.1728, 0.8306], ["Sc", 0.3332, 0.2083, 0.7486]]}, "definitions": "The barrier for holes is the channel's valence edge less the insulator's, and that for electrons is the insulator's conduction edge less the channel's. By our own rule, the glass's valence edge passes over one filled level for every 20 anions, which in oxides usually puts it 0.2 to 0.7 eV under the highest, and with nitrogen can put it further. Its conduction edge passes over up to as many empty levels that are spread over fewer than ten atoms.", "run_times": ["r²SCAN and HSE06 on the channel's crystal in our DFT code (8 atoms): 227 s on 16 vCPUs (AMD EPYC).", "melt, quench and vibrations of the glass with PET-MAD, 6 runs (105 atoms): 959 to 2,937 s each on 4 vCPUs (AMD EPYC, Intel Xeon).", "r²SCAN relaxation of the glass in our DFT code, 6 runs (105 atoms): 75 to 466 s each on 16 vCPUs (AMD EPYC, Intel Xeon).", "levels of the glass in our DFT code, once with HSE06 and twice with dielectric-dependent PBE0, 6 runs (105 atoms): 253 to 497 s each on 16 vCPUs (AMD EPYC).", "melt and quench of the insulator on the channel with PET-MAD, 10 runs (229 atoms): 1,100 to 5,242 s each on 16 vCPUs (AMD EPYC).", "r²SCAN relaxation of the stack in our DFT code, 10 runs (229 atoms): 213 to 710 s each on 16 vCPUs (AMD EPYC, Intel Xeon)."]}